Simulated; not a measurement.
{"formula": "ZrZn2", "space_group": "Fd-3m", "property": "optical response and colour of a metal", "method": {"name": "r²SCAN", "program": "our DFT code", "known_error": "In our tests on 21 metals, its reflectance near 633 nm missed the measured one by 4 percentage points in the median, but by 19 to 28 in copper, TiN and AuAl₂, and in an earlier test by 38 in VN."}, "notes": ["The spectrum is that of independent particles, without local fields or spin–orbit coupling. The free electrons' damping isn't calculated, but taken as 0.1 eV. The transitions between bands are smeared by 0.1 eV, and their lifetimes, which would smooth peaks and dips, are left out.", "A reflectance is a flat surface's at normal incidence, and the colour is that of its mirror reflection in daylight. They and ε are means over polarisations. The film is free-standing and has that mean ε, and the sunlight is AM1.5G. The sphere is far smaller than the wavelength, and a value for a range is a mean over photon energy.", "These are the figures of the magnetic order that is given, and can change much with that order. The plasma energy and colour can be far off if the moments are false.", "The lowest plasmon is taken as the first energy at which ε₁ rises through zero with an ε₂ under 2, or under 5 if that zero is sharp. The strongest peak of energy loss can lie far higher. Over 8 eV ε₁ often grazes zero, so the plasmon can be many eV wide, and another zero could have counted. Its energy hasn't been tested against measurement.", "The remaining notes are on the crystal's structure and ground state.", "r²SCAN can give a metal moments that are too large, or that the real one lacks, and can choose the wrong order."], "values": {"unscreened_plasma_energy_of_free_electrons_eV": 4.16, "lowest_plasmon_eV": 14.49, "interband_onset_eV": null, "reflectance_percent": {"450 nm": 42, "550 nm": 51, "633 nm": 59, "650 nm": 59}, "permittivity_at_633_nm": {"ε1": -5.6, "ε2": 18}, "interband_ε2": {"0.5 eV": 38, "0.75 eV": 45, "1 eV": 40, "1.25 eV": 41, "1.5 eV": 26, "2 eV": 17, "3 eV": 12, "5 eV": 9.3}, "plasmonic_quality_−ε1/ε2_at_633_nm": 0.31, "colour_CIELAB": {"L*": 78, "a*": 2, "b*": 10, "C*": 10}, "sunlight_absorbed_by_an_opaque_piece_percent": 41, "daylight_through_a_10_nm_film_percent": 30, "absorption_of_a_small_sphere_in_water_um2_per_um3": {"400 to 700 nm": 19, "700 to 1350 nm": 4.8}, "mean_interband_ε2_from_800_to_2500_nm": 40}, "structure": {"origin_choice": 2, "cell": {"a": 7.354}, "sites": [["Zr", "8a", 0.125, 0.125, 0.125], ["Zn", "16d", 0.5, 0.5, 0.5]], "relaxed_in": "r²SCAN", "starting_structure": "a measured one from the Crystallography Open Database"}, "ground_state": {"method": "r²SCAN", "program": "our DFT code", "energy_above_hull_meV_per_atom": 0, "magnetic_order": "ferromagnetic"}, "notes_on_the_results": {"notes": ["The mean ε₁ first rises through zero at 0.68 eV, but with an ε₂ of 49 that is too damped to count as a plasmon. The lowest zero that is sharp, or has little loss, is the plasmon at 14.49 eV.", "Up to 8 eV, the mean ε₂ of the transitions between bands has local peaks of 46 at 0.8 eV and 16 at 5.8 eV. It is already over 1 at 0.3 eV, the lowest energy that is looked at, so no onset is given. A clear window, in which it stays under 1 just above the plasmon, is looked for only where the plasmon lies under 5 eV.", "The absorption of a small sphere of it in water has no strong, clear peak between 0.5 and 5 eV, but rises to 42 μm² per μm³ by 5 eV. The sphere's plasmon needs ε₁ near −3.5 and a small ε₂.", "The remaining notes are on the crystal's structure and ground state.", "Only estimates put some other structures of this formula higher, so one may still be lower. They rest partly on stored DFT results in our DFT code's r²SCAN and VASP's r²SCAN, shifted by a fit to the scale of our DFT code's r²SCAN, and partly on a structure that a learned potential relaxed, and DFT didn't."]}, "run_times": {"this_property": ["Our DFT code, r²SCAN single point with independent-particle optics (6 atoms, 1,024 k-points, 41 empty bands, spin-polarised): 2.3 min on 4 vCPUs (AMD EPYC)."]}}